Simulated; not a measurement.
{"formula": "Ta3N5", "space_group": "Cmcm", "property": "a dopant's or impurity's charge states, levels and formation energy", "of": {"defect": "Na on Ta's site", "site": ["Ta", "4c", 0, 0.1966, 0.25]}, "series": ["Guests on Ta's site in Ta3N5 (Cmcm)", "Na on Ta's site in different crystals"], "results": {"r²SCAN": {"method": {"name": "r²SCAN supercell at one k-point, searched from several starting structures in PBEsol, corrected for its size, and set against HSE06's band edges, with the energies of the states that are stable or nearly so from a larger supercell of 160 atoms", "program": "VASP 6.6.1 for the supercells and the alignment of the band edges, and our DFT code for the host's permittivities, gap in HSE06 and competing phases, with our own scripts for the search, the relaxations and the size correction", "known_error": "As it's run here, against 16 measured levels of s and p elements on a site (12 in Si or Ge), this method was 0.09 eV off on average, or 7% of the gap (34% at worst), where guessing mid-gap is 31% off. That passed our mark. It gave no value for 2 more. The tests of the method as it's run here weren't blind: the calculation, and our rules for which values count, were refined after results on those cases had been seen, though nothing was fitted to them. Formation energies were checked only for 8 interstitial 3d metals in Si, and were 0.43 eV (16%) from measured ones on average, and mostly too low.", "formation_energies": "They are VASP's, all raised by 0.06 eV, which is our DFT code's difference from it on single points at a charge of −4, each with its own elements. That is because VASP's PAW files here are lighter."}, "values": {"host_band_gap_in_HSE06_eV": 2.27, "stable_charges": [0, -4], "further_charges_may_be_stable": true, "transition_levels": [{"charges": "0/-4", "above_valence_band_eV": 1.12, "below_conduction_band_eV": 1.15}], "formation_energy_with_fermi_level_at_valence_band_top_eV": {"0": 5.91, "-1": 7.33, "-2": 8.95, "-4": 10.39}, "formation_energy_with_fermi_level_in_mid_gap_eV": 5.84, "growth_for_these_energies": {"chemical_potentials_from_elements_at_0_K_eV": {"Na": -0.73, "Ta": -1.74}, "in_equilibrium_with": ["solid NaTaN₂ from the Materials Project", "solid Ta₃N₄ (structure from our own calculations)"]}}, "bader_charges": {"method": "Bader's partition of r²SCAN's density in our DFT code, on VASP's structures and spins, in units of e. They are usually much smaller than formal charges.", "by_the_cell's_charge": {"0": {"guest": 0.84, "atom_that_it_replaces": 2.73, "nearest_neighbours": [{"element": "N", "count": 6, "mean_charge": -1.27, "in_the_perfect_crystal": -1.63}]}, "−4": {"guest": 0.84, "atom_that_it_replaces": 2.73, "nearest_neighbours": [{"element": "N", "count": 6, "mean_charge": -1.57, "in_the_perfect_crystal": -1.63}]}}}, "second_code": {"method": "Our DFT code repeated the stable states in r²SCAN as single points on VASP's structures and spins, with its own PAW files and its own energies of the elements. It then searched each for a lower electronic state, with the spin free and the atoms held. The structures, the band edges, any change in a larger supercell and any hydrogen-like estimate are taken from the first calculation, so those aren't checked.", "formation_energy_from_the_elements_in_mid_gap": {"VASP_eV": 6.8, "dft_eV": 6.85, "difference_as_percent": 0.8}, "search_by_charge": {"0": "It found no state more than 0.05 eV lower.", "−4": "It found no state more than 0.05 eV lower."}}}, "HSE06": {"method": {"name": "HSE06 supercell at one k-point, with the atoms relaxed from where r²SCAN left them after a search in PBEsol, and corrected for its size, with r²SCAN's changes of energy in a larger supercell of 160 atoms", "program": "Our DFT code, after the semilocal runs in VASP 6.6.1, with our own scripts for the search, the relaxations and the size correction", "known_error": "As it's run here, against 18 measured levels of s and p elements on a site (13 in Si or Ge), this method was 0.08 eV off on average, or 9% of the gap (36% at worst), and mostly too high, where guessing mid-gap is 32% off. That passed our mark. The tests of the method as it's run here weren't blind: the calculation, and our rules for which values count, were refined after results on those cases had been seen, though nothing was fitted to them."}, "values": {"host_band_gap_eV": 2.27, "stable_charges": null, "transition_levels": [{"charges": "0/-4", "above_valence_band_eV": null, "below_conduction_band_eV": null}]}}, "DD-RSH-CAM": {"method": {"name": "DD-RSH-CAM supercell at one k-point, with the atoms relaxed from where r²SCAN left them after a search in PBEsol, and corrected for its size, with r²SCAN's changes of energy in a larger supercell of 160 atoms", "program": "Our DFT code, after the semilocal runs in VASP 6.6.1, with our own scripts for the search, the relaxations and the size correction", "known_error": "As it's run here, against 16 measured levels of s and p elements on a site (13 in Si or Ge), this method was 0.10 eV off on average, or 10% of the gap (42% at worst), and mostly too high, where guessing mid-gap is 31% off. That passed our mark. It gave no value for 2 more. The tests of the method as it's run here weren't blind: the calculation, and our rules for which values count, were refined after results on those cases had been seen, though nothing was fitted to them."}, "values": {"host_band_gap_eV": 2.31, "stable_charges": null, "transition_levels": [{"charges": "0/-4", "above_valence_band_eV": null, "below_conduction_band_eV": null}]}}}, "formation_energy_from_the_elements_in_mid_gap": {"about": "The guest comes from its element at 0 K, and any atom that it replaces returns to its own, so no compound limits their chemical potentials. The Fermi level is in the middle of HSE06's gap, and each method has its own lowest charge there. The elements have r²SCAN's structures and magnetic orders in each method, but for weak moments and moves worth under 0.05 eV, and any change that r²SCAN found in a larger supercell is added in each. Unless it's noted otherwise, the r²SCAN and rev-vdW-DF2 values are VASP's, shifted by our DFT code's difference from it on single points in r²SCAN. The HSE06 value comes from the same code and supercells as its levels, with no dispersion forces. The rev-vdW-DF2 value comes from single points in VASP on r²SCAN's structures and spins, at each charge within 0.5 eV of the lowest in r²SCAN. HSE06's and rev-vdW-DF2's formation energies haven't been checked against measurements.", "r²SCAN": {"program": "VASP, shifted towards our DFT code", "charge": -4, "energy_eV": 6.85}, "HSE06": {"no_value": "It isn't settled in this method."}, "rev-vdW-DF2": {"program": "VASP, shifted towards our DFT code", "charge": -4, "energy_eV": 6.33}, "agreement": {"on_the_sign": "they agree", "spread_eV": 0.52, "spread_as_percent_of_the_mean_size": 8}}, "explaining_quantities": {"about": "These are for the first supercell, and the charges that came out stable, except those whose energy is only an estimate. Each functional relaxes from the last one's structure, and stops once it's predicted to gain under 8 meV more (16 in r²SCAN, after its first step), so distances may be a few hundredths of an Å off its own minimum, or still the last one's. One k-point can split bonds that should be equal, by as much as 6% for a soft centre in a narrow gap, and so a splitting of that size doesn't show a real distortion. A guest's move off its site may be false too. Orbitals are Kohn–Sham ones at the supercell's one k-point, which misses the band edges, and count from that functional's own valence-band top with no correction for the cell's charge, so they aren't transition levels. The nearest atoms needn't all be bonded.", "host_band_edges_on_r²SCAN's_structure_with_the_mean_potentials_aligned": {"r²SCAN": {"valence_band_top_eV": 0.0, "conduction_band_bottom_eV": 1.58}, "HSE06": {"valence_band_top_eV": -0.42, "conduction_band_bottom_eV": 1.85}}, "host_static_permittivity_in_r²SCAN_principal_values": [33.6, 38.1, 57.0], "r²SCAN": {"moments_and_shares": "within VASP's atomic spheres", "nearest_atoms_of_the_replaced_atom_Å": {"N": [2.04, 2.05, 2.05, 2.06, 2.14, 2.14]}, "by_charge": {"0": {"nearest_atoms_Å": {"N": [2.19, 2.22, 2.23, 2.23, 2.27, 2.28]}, "guest_off_its_site_Å": 0.11, "largest_move_of_a_host_atom_Å": 1.03, "the_cell's_moment_μB": 0, "highest_filled_orbital": {"eV": 0.58, "percent_on_the_guest": 0}, "lowest_empty_orbital": {"eV": 1.25, "percent_on_the_guest": 0}}, "-4": {"no_atom_moved_in_this_functional": true, "nearest_atoms_Å": {"N": [2.17, 2.18, 2.27, 2.28, 2.34, 2.34]}, "guest_off_its_site_Å": 0.02, "largest_move_of_a_host_atom_Å": 0.28, "the_cell's_moment_μB": 0, "highest_filled_orbital": {"eV": -0.19, "percent_on_the_guest": 0}, "lowest_empty_orbital": {"eV": 2.14, "percent_on_the_guest": 0}}}}, "HSE06": {"moments_and_shares": "Hirshfeld's and Voronoi's, in our DFT code", "nearest_atoms_of_the_replaced_atom_Å": {"N": [2.04, 2.05, 2.05, 2.06, 2.14, 2.14]}, "by_charge": {"0": {"is_settled": false, "nearest_atoms_Å": {"N": [2.2, 2.24, 2.26, 2.27, 2.28, 2.33]}, "guest_off_its_site_Å": 0.1, "largest_move_of_a_host_atom_Å": 1.06, "the_cell's_moment_μB": 0, "highest_filled_orbital": {"eV": 0.71, "percent_on_the_guest": 2}, "lowest_empty_orbital": {"eV": 2.22, "percent_on_the_guest": 0}}, "-4": {"is_settled": false, "nearest_atoms_Å": {"N": [2.18, 2.18, 2.29, 2.3, 2.35, 2.35]}, "guest_off_its_site_Å": 0.01, "largest_move_of_a_host_atom_Å": 0.29, "the_cell's_moment_μB": 0, "highest_filled_orbital": {"eV": -0.24, "percent_on_the_guest": 0}, "lowest_empty_orbital": {"eV": 2.86, "percent_on_the_guest": 0}}}}, "DD-RSH-CAM": {"moments_and_shares": "Hirshfeld's and Voronoi's, in our DFT code", "nearest_atoms_of_the_replaced_atom_Å": {"N": [2.04, 2.05, 2.05, 2.06, 2.14, 2.14]}, "by_charge": {"0": {"is_settled": false, "nearest_atoms_Å": {"N": [2.19, 2.22, 2.24, 2.26, 2.27, 2.34]}, "guest_off_its_site_Å": 0.1, "largest_move_of_a_host_atom_Å": 1.07, "the_cell's_moment_μB": 0, "highest_filled_orbital": {"eV": 0.75, "percent_on_the_guest": 2}, "lowest_empty_orbital": {"eV": 2.33, "percent_on_the_guest": 0}}, "-4": {"is_settled": false, "nearest_atoms_Å": {"N": [2.18, 2.18, 2.3, 2.3, 2.34, 2.35]}, "guest_off_its_site_Å": 0.01, "largest_move_of_a_host_atom_Å": 0.29, "the_cell's_moment_μB": 0, "highest_filled_orbital": {"eV": -0.24, "percent_on_the_guest": 0}, "lowest_empty_orbital": {"eV": 2.9, "percent_on_the_guest": 0}}}}}, "structure": {"host": {"relaxed_in": "r²SCAN", "relaxed_by": "our DFT code", "cell": {"a": 3.872, "b": 10.262, "c": 10.298}, "sites": [["Ta", "4c", 0, 0.1966, 0.25], ["Ta", "8f", 0, 0.1334, 0.56], ["N", "4c", 0, 0.763, 0.25], ["N", "8f", 0, 0.047, 0.1187], ["N", "8f", 0, 0.3079, 0.0741]], "starting_structure": "a measured one from the Crystallography Open Database"}, "defect_in_r²SCAN": {"supercell_vectors_Å": [[0.0, -10.262, 0.0], [0.0, 0.0, 10.298], [-9.681, -5.131, 0.0]], "the_16_nearest_atoms_from_the_guest_by_charge_Å": {"0": [["N", -0.06, -2.06, -0.73], ["N", 2.07, 0.79, -0.03], ["N", 0.0, 0.98, 2.0], ["N", -2.08, 0.79, -0.03], ["N", 0.0, 0.96, -2.05], ["N", -0.04, -2.23, 0.48], ["Ta", -1.93, 1.59, 1.86], ["Ta", 1.93, 1.59, 1.87], ["Ta", -1.93, 1.58, -1.91], ["Ta", 1.93, 1.58, -1.91], ["Ta", -0.01, -0.53, 3.37], ["Ta", -0.01, -0.55, -3.41], ["N", 1.98, -0.17, 3.34], ["Ta", 3.89, -0.06, -0.03], ["N", -1.98, -0.18, 3.34], ["Ta", -3.9, -0.06, -0.03]], "-4": [["N", 0.01, -1.62, -1.45], ["N", 0.01, -1.62, 1.45], ["N", 2.09, 0.89, 0.0], ["N", -2.1, 0.89, 0.0], ["N", 0.0, 1.24, 1.98], ["N", 0.0, 1.24, -1.99], ["Ta", -1.9, 1.69, -1.9], ["Ta", -1.9, 1.7, 1.9], ["Ta", 1.91, 1.7, 1.91], ["Ta", 1.91, 1.69, -1.9], ["Ta", 0.0, -0.69, 3.13], ["Ta", 0.0, -0.69, -3.13], ["N", -1.94, -0.08, -3.34], ["N", -1.94, -0.08, 3.34], ["N", 1.95, -0.08, -3.33], ["N", 1.95, -0.08, 3.33]]}}}, "notes": {"on all the methods": ["Charges from 0 to −4 were calculated, in a supercell of 80 atoms whose images lie 10.3 Å apart. There, at one mean-value k-point, away from Γ, VASP relaxed 94 defect structures with PBEsol, and then, with r²SCAN, the best at each charge that the defect held. A relaxation stops, often at its first step in the second functional, once it is predicted to gain under 4 meV more in the first or 8 meV in the second (16 after its first step), and that gain is counted. One that runs out of steps may have up to 50 meV left. The size correction (after Kumagai and Oba) uses a static permittivity of 34 to 57 by axis. Of the structures in PBEsol, 28 began from random distortions on the reported site, at charges of 0, −1 and −4, and eight of these came to no usable end. Where PBEsol left other forms near the best there, the lowest few were relaxed in r²SCAN too. That stage found no clearly lower state that is counted. Since the first supercell's size can decide between close structures, three more of them, at a charge of 0, were relaxed in r²SCAN in a larger one too. So was one that came of relaxing a winner's structure at a nearby charge in the first supercell, at a charge of −1. For the charge 0 such a structure lies 0.55 eV (24% of HSE06's gap) below the earlier choice there, and 0.37 eV above it in the first supercell. It takes that one's place in both cells. For the charge −1 such a structure lies 0.13 eV (6% of HSE06's gap) below the earlier choice there, and 0.65 eV above it in the first supercell. It began from a structure that had won at 0, and takes the earlier one's place in both cells. A structure that was replaced didn't go on to the hybrids, in which it could be the lower. Each of two sites of Ta had its own search through the charges. The numbers here are for the site Ta1, on which the defect costs least in r²SCAN, to within 0.05 eV, at a charge of 0.", "The levels on the other site are only for information, and are from r²SCAN's energies in the first supercell, counted from HSE06's valence-band top. On Ta2 it costs 0.08 eV more in mid-gap, and has (0/−1) at 1.02 eV; (−1/−4) at 1.23 eV.", "This Na has no valence electron left to give once the defect's charge is −4, so at 0 the further holes are on the host's atoms.", "Only the nearest neighbours are listed, so longer bonds may be left out.", "An element's sites are numbered in the order in which the structure lists them.", "Every value leaves out spin–orbit coupling, which in r²SCAN hardly changes the host's gap.", "The host was relaxed with its symmetry kept. On a coarser k-mesh that both codes took, VASP's gap with the supercell's PAW files differs from our DFT code's in HSE06 by −0.074 eV (−3.2%), and in DD-RSH-CAM by −0.147 eV (−6.4%). The conduction-band bottom is set by our DFT code's gap, so depths below it from VASP's cells would change by as much against VASP's own.", "DD-RSH-CAM's share of exact exchange comes from the electronic permittivity in r²SCAN, and wasn't made self-consistent. Fitted to the screening in the random-phase approximation on r²SCAN's bands, its inverse range is 1.43 Å⁻¹.", "The search can still miss a lower structure. In 91 settled defects of a random sample, twelve further random starting structures at each charge that they held lowered the least energy at some Fermi level by over 0.1 eV in 11, in r²SCAN's first supercell. The median of those falls was 0.4 eV (17% of the gap), and the largest 1.9 eV. Counting unstable charges too, 27 of 424 states fell by over 0.1 eV. This record's values include no such further random structures.", "To scale any error here, 0.1 eV is 4.4% of this crystal's gap in HSE06. The tests and other runs of ours that the methods' notes cite mostly used earlier builds of the programs."], "on r²SCAN": ["Aligned by the mean electrostatic potential, HSE06's valence-band top lies 0.42 eV below r²SCAN's, and its conduction-band bottom 0.26 eV above r²SCAN's, whose gap is 1.58 eV with the supercell's settings. Unless it is said below, a deep level stays put while those edges move, so its depth changes by that edge's shift.", "With r²SCAN, VASP also relaxed the states that are stable or nearly so in a larger supercell, of 160 atoms whose images lie 12.9 Å apart, and corrected them likewise. That changed their energies by −0.22 eV at 0, −0.21 eV at −1, −0.19 eV at −2 and +0.07 eV at −4. The results include those changes, while the structures and the relaxation that follows a capture are the first cell's. Any other charge takes the change of the nearest one that was repeated, or of that one's earlier structure where the larger cell chose another. Counting from the valence-band top, and with the structures that the larger cell chose, the first cell alone gave (0/−4) unsettled at 1.05 eV.", "The level (0/−4) is where those two charges cross, but the charge −3 may be stable between them, since the search for a trapped hole found, as its lowest, one that has at most a quarter of its orbital on any one atom, and whose depth this method can't give. Whatever that state's energy, the charges −2 and −4 cross 0.72 eV above the valence-band top and 1.55 eV below the conduction-band bottom. The charge of 0 may not be stable at all, since the state at a charge of −3 may lie lower.", "At a charge of −4, it has 6 N at 2.17 to 2.34 Å, where Ta had 6 N at 2.05 to 2.14 Å. At a charge of 0, it has 6 N at 2.19 to 2.28 Å, where Ta had 6 N at 2.05 to 2.14 Å, and 2 N atoms have moved 0.8 to 1.0 Å off their sites, and two N have formed a bond of 1.22 Å.", "By these energies the crystal can't form from N₂ at 1000 K and 1 bar (−1.03 eV for N), so the growth that needs the least of that gas is taken, whether or not it is the best.", "The atoms then move, by 2.6 amu^½ Å in mass-weighted distance, and give 0.70 eV to phonons, so the emission peaks at 0.72 eV. Of that relaxation, 0.13 eV is the correction for the cell's size, mostly for the ions' polarisation beyond it. The motion and its forces are only those within the cell. That makes the band 0.63 eV wide at half its height in the cold, and 0.65 eV at 300 K. The two states' parabolas cross 0.18 eV up, which is the classical barrier to capture without light. Any error in HSE06's gap passes into these energies. That isn't among the levels above, since the state at a charge of −1 misses being stable by 0.30 eV where it comes nearest. In that state, with one unpaired electron and 59% of the atoms' spin on two N, it has 6 N at 2.20 to 2.27 Å, where Ta had 6 N at 2.05 to 2.14 Å, and one N atom has moved 1.0 Å off its site, and two N have formed a bond of 1.28 Å. Stiff modes rule the phonons' mean energy, and far softer ones the atoms' motion, so that Huang–Rhys factor can't be trusted. In our tests of an earlier version of this method in GaN, emission peaks were 0.15 to 0.9 eV too low, or 4 to 26% of its gap.", "The spin isn't settled, since in the first supercell, with two unpaired electrons the charge of 0 lies only about 0.02 eV higher than with none. No run was made at a positive charge, since the search stops where PBEsol shows no level of the defect's own for more holes, so such a state isn't ruled out.", "These further numbers aren't settled. By r²SCAN's own states, at 0, −1, −2 and −4, (0/−4) lies 1.12 eV above the valence-band top. At a charge of −3 the search for a trapped hole found one that is bound by 0.29 eV, but only 19% of it lies on its leading atom.", "The chemical potentials rest on energies at 0 K in r²SCAN, by our DFT code, of the elements, the host and any competing phases, each relaxed within its symmetry and searched for lower magnetic states in small cells. Those phases were picked from lists of known and predicted crystals by earlier calculations and learned potentials' estimates, so one may have been missed. Unmeasured cells that seem to be only the host with a little of the guest weren't counted.", "The potentials depend on a compound of which our lists have no measured structure. If it isn't really so stable, the defect would usually cost less."], "on HSE06": ["Our DFT code then relaxed the perfect cell and five of the defect's structures in HSE06, on the same lattice. The perfect cell's atoms moved by up to 0.01 Å, which gained 0.03 eV, and the defect's structures were given the same moves beforehand. The valence-band top and the gap of 2.27 eV are HSE06's by our DFT code for the crystal's own cell, whose atoms were relaxed likewise, but on a k-mesh and with its symmetry kept. That hardly changed the gap.", "At each structure's end our DFT code searched for a lower electronic state, with the net spin free. The atoms were held in that search, so it can miss a state that is lower only once they have moved. For the states that count it found none more than 0.03 eV lower.", "With r²SCAN, VASP also relaxed the states that are stable or nearly so in a larger supercell, of 160 atoms whose images lie 12.9 Å apart, and corrected them likewise. That changed their energies by −0.22 eV at 0, −0.21 eV at −1, −0.19 eV at −2 and +0.07 eV at −4. HSE06 wasn't run in that cell, and its energies at those charges are given the same changes. Any other charge takes the change of the nearest one that was repeated, or of that one's earlier structure where the larger cell chose another.", "As the Fermi level rises through the gap, the defect's charge seems to go from 0 to −4. (0/−4) isn't settled: at a charge of −3, the search for a trapped hole found, as its lowest, one that has at most a quarter of its orbital on any one atom, and whose depth this method can't give. Whatever that state's energy, the charges −2 and −4 cross 0.80 eV above the valence-band top and 1.47 eV below the conduction-band bottom. The charge of 0 may not be stable at all, since the state at a charge of −3 may lie lower. No positive state was found to be stable in the gap.", "Counting from the valence-band top, the study from r²SCAN's energies, in the same gap, has (0/−4) unsettled at 1.12 eV.", "At a charge of −4, it has 6 N at 2.18 to 2.35 Å, where Ta had 6 N at 2.05 to 2.14 Å. At a charge of 0, it has 6 N at 2.20 to 2.33 Å, where Ta had 6 N at 2.05 to 2.14 Å, and 2 N atoms have moved 0.9 to 1.1 Å off their sites, and two N have formed a bond of 1.19 Å.", "The defect's own relaxation in HSE06 gained 0.12 eV at 0, 0.09 eV at −1, 0.05 eV at −2 and 0.02 eV at −4.", "The following capture's numbers are only for information, and aren't settled, since one of its two states isn't counted as stable. At a charge of −1 the defect can capture a hole from the valence-band top, which frees 1.54 eV. The atoms then move, by 2.8 amu^½ Å in mass-weighted distance, and give 0.78 eV to phonons, so the emission peaks at 0.76 eV. Of that relaxation, 0.14 eV is the correction for the cell's size, mostly for the ions' polarisation beyond it. The motion and its forces are only those within the cell. By the forces that set off that motion, the phonons' mean energy is 105 meV, and so the Huang–Rhys factor is 7.4. That makes the band 0.68 eV wide at half its height in the cold, and 0.69 eV at 300 K. The two states' parabolas cross 0.18 eV up, which is the classical barrier to capture without light. Any error in HSE06's gap passes into these energies. This capture is at the level (0/−1), 1.54 eV above the valence-band top and 0.73 eV below the conduction-band bottom. That isn't among the levels above, since the state at a charge of −1 misses being stable by 0.33 eV where it comes nearest. In that state, with one unpaired electron and 58% of the atoms' spin on two N, it has 6 N at 2.21 to 2.29 Å, where Ta had 6 N at 2.05 to 2.14 Å, and 2 N atoms have moved 0.8 to 1.1 Å off their sites, and two N have formed a bond of 1.25 Å.", "No run was made at a positive charge, since the search stops where PBEsol shows no level of the defect's own for more holes, so such a state isn't ruled out.", "These further numbers aren't settled. By HSE06's own states, at 0, −1, −2 and −4, (0/−4) lies 1.06 eV below the conduction-band bottom."], "on DD-RSH-CAM": ["Our DFT code then relaxed the perfect cell and five of the defect's structures in DD-RSH-CAM, on the same lattice. The perfect cell's atoms moved by up to 0.01 Å, which gained 0.04 eV, and the defect's structures were given the same moves beforehand. The valence-band top and the gap of 2.31 eV are DD-RSH-CAM's by our DFT code for the crystal's own cell, whose atoms were relaxed likewise, but on a k-mesh and with its symmetry kept. That widened the gap by 0.01 eV. DD-RSH-CAM's share of exact exchange falls from 100% at short range to 11% at long range, which is the inverse of the crystal's electronic permittivity, and is half way between at 0.3 Å. Where a band edge is made of d levels whose shell isn't full, DD-RSH-CAM's gap can be far too wide: by 1 to 3 eV in the monoxides from MnO to NiO (Liu et al., 2020, J. Phys.: Condens. Matter 32, 015502). In our tests it is 0.7 eV too wide in TiO₂, whose shell is empty, and in LiCoO₂, whose cobalt has no moment, it is 6.5 eV where HSE06 gives 4.2.", "At each structure's end our DFT code searched for a lower electronic state, with the net spin free. The atoms were held in that search, so it can miss a state that is lower only once they have moved. For the states that count it found none more than 0.03 eV lower.", "With r²SCAN, VASP also relaxed the states that are stable or nearly so in a larger supercell, of 160 atoms whose images lie 12.9 Å apart, and corrected them likewise. That changed their energies by −0.22 eV at 0, −0.21 eV at −1, −0.19 eV at −2 and +0.07 eV at −4. DD-RSH-CAM wasn't run in that cell, and its energies at those charges are given the same changes. Any other charge takes the change of the nearest one that was repeated, or of that one's earlier structure where the larger cell chose another.", "As the Fermi level rises through the gap, the defect's charge seems to go from 0 to −4. (0/−4) isn't settled: at a charge of −3, the search for a trapped hole found, as its lowest, one that has at most a quarter of its orbital on any one atom, and whose depth this method can't give. Whatever that state's energy, the charges −2 and −4 cross 0.90 eV above the valence-band top and 1.41 eV below the conduction-band bottom. The charge of 0 may not be stable at all, since the state at a charge of −3 may lie lower. No positive state was found to be stable in the gap.", "Counting from the valence-band top, the study from r²SCAN's energies, in HSE06's gap of 2.3 eV, has (0/−4) unsettled at 1.12 eV.", "At a charge of −4, it has 6 N at 2.18 to 2.35 Å, where Ta had 6 N at 2.05 to 2.14 Å. At a charge of 0, it has 6 N at 2.19 to 2.34 Å, where Ta had 6 N at 2.05 to 2.14 Å, and 2 N atoms have moved 0.9 to 1.1 Å off their sites, and two N have formed a bond of 1.17 Å.", "The defect's own relaxation in DD-RSH-CAM gained 0.17 eV at 0, 0.14 eV at −1, 0.09 eV at −2 and 0.02 eV at −4.", "The following capture's numbers are only for information, and aren't settled, since one of its two states isn't counted as stable. At a charge of −1 the defect can capture a hole from the valence-band top, which frees 1.63 eV. The atoms then move, by 2.8 amu^½ Å in mass-weighted distance, and give 0.70 eV to phonons, so the emission peaks at 0.93 eV. Of that relaxation, 0.14 eV is the correction for the cell's size, mostly for the ions' polarisation beyond it. The motion and its forces are only those within the cell. By the forces that set off that motion, the phonons' mean energy is 99 meV, and so the Huang–Rhys factor is 7.1. That makes the band 0.62 eV wide at half its height in the cold, and 0.63 eV at 300 K. The two states' parabolas cross 0.31 eV up, which is the classical barrier to capture without light. Any error in DD-RSH-CAM's gap passes into these energies. This capture is at the level (0/−1), 1.63 eV above the valence-band top and 0.68 eV below the conduction-band bottom. That isn't among the levels above, since the state at a charge of −1 misses being stable by 0.33 eV where it comes nearest. In that state, with one unpaired electron and 58% of the atoms' spin on two N, it has 6 N at 2.20 to 2.30 Å, where Ta had 6 N at 2.05 to 2.14 Å, and 2 N atoms have moved 0.8 to 1.1 Å off their sites, and two N have formed a bond of 1.22 Å.", "No run was made at a positive charge, since the search stops where PBEsol shows no level of the defect's own for more holes, so such a state isn't ruled out.", "These further numbers aren't settled. By DD-RSH-CAM's own states, at 0, −1, −2 and −4, (0/−4) lies 1.01 eV below the conduction-band bottom."]}, "run_times": ["HSE06 single point, with a search for lower states, in our DFT code, 2 runs (80 atoms): 908 to 1,173 s each on 8 vCPUs (Intel Xeon).", "HSE06 relaxation, with a search for lower states, in our DFT code, 6 runs (80 atoms): 572 to 4,090 s each on 8 vCPUs (AMD EPYC, Intel Xeon).", "HSE06 band edges of the host in our DFT code (16 atoms): 33 s on 16 vCPUs (AMD EPYC).", "HSE06 relaxation of the host's own cell in our DFT code (16 atoms): 104 s on 8 vCPUs (AMD EPYC).", "HSE06 band edges of the host in our DFT code (16 atoms): 78 s on 8 vCPUs (AMD EPYC).", "DD-RSH-CAM single point, with a search for lower states, in our DFT code, 2 runs (80 atoms): 1,147 to 1,504 s each on 8 vCPUs (AMD EPYC, Intel Xeon).", "DD-RSH-CAM relaxation, with a search for lower states, in our DFT code, 6 runs (80 atoms): 620 to 6,032 s each on 8 vCPUs (AMD EPYC, Intel Xeon).", "DD-RSH-CAM band edges of the host in our DFT code (16 atoms): 43 s on 16 vCPUs (AMD EPYC).", "DD-RSH-CAM relaxation of the host's own cell in our DFT code (16 atoms): 138 s on 8 vCPUs (AMD EPYC).", "DD-RSH-CAM band edges of the host in our DFT code (16 atoms): 245 s on 8 vCPUs (Intel Xeon).", "HSE06 single point of a reference in our DFT code, 2 runs (1 atoms): 16 to 34 s each on 8 vCPUs (AMD EPYC).", "r²SCAN single point, with a search for lower states, in our DFT code, 3 runs (80 atoms): 72 to 898 s each on 8 vCPUs (AMD EPYC, Intel Xeon).", "r²SCAN single point of a reference in our DFT code, 2 runs (1 atoms): 2 to 5 s each on 8 vCPUs (AMD EPYC)."]}